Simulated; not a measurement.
{"subject": "A step of wet etching: the B–O bond of B(OH)F–OSi(OH)₃, attacked in water by HF with HCl, with 3 further water molecules", "context": "The cluster is a free molecule that stands for one site of borosilicate glass, with no lattice to hold it. The etchant is met in HF–HCl cleans. Clusters and etchants are crossed systematically, so this needn't be a workable etch, and one step's rate isn't a film's etch rate.", "cluster_smiles": "O[Si](O)(O)[O:2][B:1](O)F", "etchant_smiles": "[FH:3].Cl", "numbered_atoms": "1 is the centre, 2 leaves it, and 3 or an atom like it attacks. Protons on N, O, S and halogens are free to move, so the names are of the starting forms.", "total_charge": 0, "method": {"search": "A learned potential (OrbMol-v2), with a correction for the solvent that we fitted to DFT, searched at random for the complexes, intermediates and saddles, with protons passing directly or by way of the other molecules. It kept only paths on which the named etchant breaks the named bond, though a water may bind the centre too, and which leave the cluster's other bonds whole. So an attack by another of the molecules, on another bond or on a capping group may be faster. Most of that search ran on a quicker network that we taught to copy the potential, which then refined the lowest. All structures are closed shells, so no path by way of radicals, or of the solid's own electrons and holes, was searched.", "structures_and_vibrations": "B3LYP-D4 in PySCF, in a C-PCM continuum of water with SMD's radii (but at least 2 Å for metals), then converged the lowest candidates, followed each saddle downhill to both its ends by relaxations in short steps, and gave the vibrations, by differences of its forces. Its basis is def2-SVP on H to F, and def2-TZVP on heavier atoms without the main groups' f functions, with diffuse functions on N, chalcogens and halogens. Every structure, vibration and energy here is from DFT or beyond. ", "energies": "Final energies are single points by PySCF, in the def2-TZVPD basis with density fitting, in SMD's continuum of water at 25 °C, with SMD18's radii for Br and I and at least 2 Å for each metal. Elements past Kr have def2's scalar-relativistic core potentials, and there is no other relativity, no spin–orbit coupling and no counterpoise correction. The second continuum is C-PCM, with 1.2 times the van der Waals radii (1.32 Å for H, and at least 2.4 Å for metals) and no surface tensions. The values in a vacuum are on the same structures. There most ions with two or more negative charges don't bind their last electrons, which only the basis holds in. CCSD(T) is a composite estimate of its basis limit in a vacuum, with ωB97M-V's solvation energy added: Hartree–Fock in quadruple zeta, MP2's correlation extrapolated from triple and quadruple zeta (both by PySCF), and Psi4's DLPNO-CCSD(T) less its local MP2 in triple zeta, with its normal cut-offs, but for a tight one on pairs and looser ones on triples. The bases are jun-cc-pV(n+d)Z for H, B to F and Al to Cl, cc-pwCVnZ for the d block, and aug-cc-pwCVnZ less its highest diffuse shell for the heavier p block, with core potentials from Cu on. The d block's outer cores and the heavier p block's d shells are correlated, and other cores are frozen. On 14 small reactions of ours, the local approximation was 0.014 eV (0.6% of their mean size) from canonical CCSD(T) on average, and at most 0.04 eV (3%), and bound every complex a little too weakly.", "charges_and_bond_orders": "Charges, Wiberg's bond orders (both in intrinsic atomic orbitals) and frontier levels are ωB97M-V's in SMD. Atoms are numbered by their lines in that point's own structure, and angles are in degrees.", "free_energies": "A free energy adds to each method's energy the zero-point and thermal terms of a rigid rotor and harmonic oscillator, with Grimme's free-rotor entropy for soft modes, at 1 mol/L. Each state is the lowest arrangement that was found for it, with no symmetry number or entropy of conformers, so values are for one bond. Changes of conformer and of hydrogen bonds, the moves of protons away from an intermediate's centre or within the reactants' and products' complexes, and a metal's uptake of water are all taken to be fast.", "barriers_and_rates": "The barrier is the largest rise in free energy along the path, from the separate reactants, their complex, or any intermediate that is reached before that rise's top. B3LYP-D4, with estimated thermal terms, judges which minima off the path are so reached. But where such a minimum seemed deep enough to raise the barrier, and its way in lay within about 30 kJ/mol of that top, ωB97M-V at 25 °C settles it for all methods. Every method's barrier is along the path that is lowest by ωB97M-V, which needn't be its own lowest. Rates are Eyring's, with no tunnelling or recrossing. The continuum is that of pure water at 25 °C at every temperature, which is a rough stand-in for a hot or concentrated bath, and its own entropy is counted in the energy. Bringing molecules together costs a gas's entropy here, so a barrier from the separate reactants probably grows too fast with temperature, by roughly 15 kJ/mol in 100 K, and these rates give no reliable activation energy."}, "known_errors": "These calculations missed their check against measurements, in every method. On 31 measured rates of molecules in water, ωB97M-V's barriers are 13 kJ/mol (17%) off on average, which is over a hundredfold in rate. It orders 49 of 53 clearly different pairs of molecules' rates rightly, but its differences are about as far off as the measured ones are large. Against 19 etch rates of Si, Ge and their compounds, each taken as one site's barrier, it's 27 kJ/mol (30%) off, and orders only 16 of 21 clear pairs rightly, so it doesn't predict selectivities. Its 22 activation energies are 30 kJ/mol (51%) too low on average. No molecule tested an oxidation, fluoride's attack on Si, or any bond of Si or Ge but Si–O, and nothing tested HfO₂, ZrO₂, a low-k film or any III–V compound but AlN. For four reactions of fluoroborates, ωB97M-V's barriers are 16 kJ/mol (17%) off on average. In our own tests, three new searches in place of the one, with an earlier and less thorough way of following them up, moved 102 barriers by 4 kJ/mol (6%) on average, 13 of them by over 10, and by at most 26. Converging and vibrating the structures again in a triple-zeta basis on every atom moved 21 smaller cases' barriers by 1.2 kJ/mol (1.4%) on average, and by at most 4. The forces leave out the grid's response. Adding it, on a finer grid, moved 34 structures' free energies by 0.3 kJ/mol on average (0.4% of a typical barrier), and by at most 3.", "separate_reactants": {"about": "The zero of every level is the cluster alone at 1 mol/L, and the etchant together with its waters at 1 mol/L, each in the continuum. That leaves out the coming together of Cl⁻, H₃O⁺ and HF from a dilute bath, whose free energy is +45 kJ/mol by ωB97M-V at 1 mol/L, from three waters round each.", "cluster": {"centre": "B2", "centre's_charge": 1.08, "centre's_neighbours": [{"atoms": "B2–O4", "group": "O(Si), which leaves", "length_ang": 1.362, "bond_order": 0.97, "charge": -0.88, "hydrogen_bonds_accepted": 0}, {"atoms": "B2–O1", "group": "OH", "length_ang": 1.352, "bond_order": 1.04, "charge": -0.75, "hydrogen_bonds_accepted": 0, "angle_from_the_leaving_atom": 126}, {"atoms": "B2–F3", "group": "F", "length_ang": 1.349, "bond_order": 0.84, "charge": -0.45, "hydrogen_bonds_accepted": 0, "angle_from_the_leaving_atom": 117}], "highest_filled_eV": -11.726, "lowest_empty_eV": 0.464}, "etchant_with_its_waters": {"molecules": "Cl⁻ + HF + H₃O⁺ + 2 H₂O", "highest_filled_eV": -9.801, "imaginary_modes_counted_as_real_per_cm": ["38i"]}}, "mechanism": "associative: the centre takes a new group, and the bond breaks afterwards", "lowest_path_found": [{"point": "the reactants' complex", "molecules": "BSiH₄O₅F + F⁻ + Cl⁻ + 2 H₃O⁺ + H₂O", "free_energy_at_25_C_kJ_per_mol": {"ωB97M-V": 15.0, "PBE0-D3(BJ)": 9.8, "r²SCAN-D4": 8.5, "LC-ωPBE-D3(BJ)": 15.7, "ωB97M-V in C-PCM": 21.5}, "energy_without_thermal_terms_by_ωB97M-V_kJ_per_mol": -51.9, "centre": "B6", "centre's_charge": 1.07, "centre's_neighbours": [{"atoms": "B6–O5", "group": "O(Si), which leaves", "length_ang": 1.358, "bond_order": 0.96, "charge": -0.88, "hydrogen_bonds_accepted": 0}, {"atoms": "B6–O7", "group": "OH", "length_ang": 1.345, "bond_order": 1.07, "charge": -0.75, "hydrogen_bonds_accepted": 0, "angle_from_the_leaving_atom": 124}, {"atoms": "B6–F8", "group": "F", "length_ang": 1.354, "bond_order": 0.83, "charge": -0.45, "hydrogen_bonds_accepted": 0, "angle_from_the_leaving_atom": 119}]}, {"point": "saddle 1", "what": "Between the two ends of its descents, B6–F9 forms and H21 moves from F9 to O11.", "unstable_mode_per_cm": "312i", "that_mode_mostly_changes": ["B6–F9", "O11–H21", "F9–H21"], "free_energy_at_25_C_kJ_per_mol": {"ωB97M-V": 28.7, "PBE0-D3(BJ)": 31.6, "r²SCAN-D4": 25.4, "LC-ωPBE-D3(BJ)": 35.5, "ωB97M-V in C-PCM": 31.5}, "energy_without_thermal_terms_by_ωB97M-V_kJ_per_mol": -42.0, "centre": "B6", "centre's_charge": 1.02, "centre's_neighbours": [{"atoms": "B6–O5", "group": "O(Si), which leaves", "length_ang": 1.367, "bond_order": 0.92, "charge": -0.88, "hydrogen_bonds_accepted": 0}, {"atoms": "B6–O7", "group": "OH", "length_ang": 1.382, "bond_order": 0.94, "charge": -0.73, "hydrogen_bonds_accepted": 1, "angle_from_the_leaving_atom": 116}, {"atoms": "B6–F8", "group": "F", "length_ang": 1.364, "bond_order": 0.82, "charge": -0.46, "hydrogen_bonds_accepted": 0, "angle_from_the_leaving_atom": 119}, {"atoms": "B6–F9", "group": "FH", "length_ang": 2.002, "bond_order": 0.24, "charge": -0.53, "hydrogen_bonds_accepted": 0, "angle_from_the_leaving_atom": 100}], "other_changing_bonds": [{"atoms": "F9–H21", "length_ang": 1.11, "bond_order": 0.44}, {"atoms": "O11–H21", "length_ang": 1.246, "bond_order": 0.39}]}, {"point": "intermediate 1", "what": "an adduct", "molecules": "BSiH₄O₅F₂⁻ + Cl⁻ + 2 H₃O⁺ + H₂O", "free_energy_at_25_C_kJ_per_mol": {"ωB97M-V": -2.0, "PBE0-D3(BJ)": -2.8, "r²SCAN-D4": -4.6, "LC-ωPBE-D3(BJ)": -1.3, "ωB97M-V in C-PCM": 4.6}, "energy_without_thermal_terms_by_ωB97M-V_kJ_per_mol": -81.1, "centre": "B6", "centre's_charge": 1.02, "centre's_neighbours": [{"atoms": "B6–O5", "group": "O(Si), which leaves", "length_ang": 1.438, "bond_order": 0.79, "charge": -0.91, "hydrogen_bonds_accepted": 0}, {"atoms": "B6–O7", "group": "OH", "length_ang": 1.493, "bond_order": 0.69, "charge": -0.71, "hydrogen_bonds_accepted": 2, "angle_from_the_leaving_atom": 110}, {"atoms": "B6–F8", "group": "F", "length_ang": 1.416, "bond_order": 0.72, "charge": -0.52, "hydrogen_bonds_accepted": 0, "angle_from_the_leaving_atom": 110}, {"atoms": "B6–F9", "group": "F", "length_ang": 1.421, "bond_order": 0.71, "charge": -0.53, "hydrogen_bonds_accepted": 0, "angle_from_the_leaving_atom": 111}]}, {"point": "saddle 2", "what": "Between the two ends of its descents, H22 moves from O12 to O5.", "unstable_mode_per_cm": "381i", "that_mode_mostly_changes": ["O12–H22", "O5–H22"], "free_energy_at_25_C_kJ_per_mol": {"ωB97M-V": -3.5, "PBE0-D3(BJ)": -3.2, "r²SCAN-D4": -8.8, "LC-ωPBE-D3(BJ)": -2.4, "ωB97M-V in C-PCM": 6.4}, "energy_without_thermal_terms_by_ωB97M-V_kJ_per_mol": -72.5, "note": "By ωB97M-V, with the thermal terms, it lies under a neighbouring minimum, and so is no barrier from that side.", "centre": "B6", "centre's_charge": 1.03, "centre's_neighbours": [{"atoms": "B6–O5", "group": "OH(Si), which leaves", "length_ang": 1.515, "bond_order": 0.64, "charge": -0.8, "hydrogen_bonds_accepted": 0}, {"atoms": "B6–O7", "group": "OH", "length_ang": 1.442, "bond_order": 0.8, "charge": -0.73, "hydrogen_bonds_accepted": 1, "angle_from_the_leaving_atom": 108}, {"atoms": "B6–F8", "group": "F", "length_ang": 1.4, "bond_order": 0.75, "charge": -0.5, "hydrogen_bonds_accepted": 0, "angle_from_the_leaving_atom": 109}, {"atoms": "B6–F9", "group": "F", "length_ang": 1.419, "bond_order": 0.71, "charge": -0.5, "hydrogen_bonds_accepted": 0, "angle_from_the_leaving_atom": 106}], "other_changing_bonds": [{"atoms": "O5–H22", "length_ang": 1.154, "bond_order": 0.46}, {"atoms": "O12–H22", "length_ang": 1.276, "bond_order": 0.36}]}, {"point": "intermediate 2", "what": "an adduct", "molecules": "BSiH₅O₅F₂ + Cl⁻ + H₃O⁺ + 2 H₂O", "free_energy_at_25_C_kJ_per_mol": {"ωB97M-V": -5.7, "PBE0-D3(BJ)": -5.4, "r²SCAN-D4": -9.3, "LC-ωPBE-D3(BJ)": -5.0, "ωB97M-V in C-PCM": 2.3}, "energy_without_thermal_terms_by_ωB97M-V_kJ_per_mol": -73.9, "centre": "B6", "centre's_charge": 1.04, "centre's_neighbours": [{"atoms": "B6–O5", "group": "OH(Si), which leaves", "length_ang": 1.53, "bond_order": 0.61, "charge": -0.79, "hydrogen_bonds_accepted": 0}, {"atoms": "B6–O7", "group": "OH", "length_ang": 1.446, "bond_order": 0.78, "charge": -0.72, "hydrogen_bonds_accepted": 1, "angle_from_the_leaving_atom": 110}, {"atoms": "B6–F8", "group": "F", "length_ang": 1.399, "bond_order": 0.75, "charge": -0.5, "hydrogen_bonds_accepted": 0, "angle_from_the_leaving_atom": 108}, {"atoms": "B6–F9", "group": "F", "length_ang": 1.399, "bond_order": 0.74, "charge": -0.49, "hydrogen_bonds_accepted": 0, "angle_from_the_leaving_atom": 106}]}, {"point": "held point 1", "what": "No clearly lower saddle was found for this part, in which B6–O5 breaks, while H19 moves from O13 to O11. So B3LYP-D4 held that bond at a series of lengths, and relaxed each structure from its neighbour, starting from an arrangement that the learned potential had searched for. This is that scan's highest point.", "scan's_lengths_ang": [1.55, 1.6, 1.74, 1.91, 2.08, 2.24], "scan's_B3LYP-D4_energies_above_a_minimum_with_the_bond_whole_kJ_per_mol": [3.6, 2.6, 7.2, 14.6, 20.7, 20.8], "free_energy_at_25_C_kJ_per_mol": {"ωB97M-V": 17.4, "PBE0-D3(BJ)": 22.4, "r²SCAN-D4": 17.0, "LC-ωPBE-D3(BJ)": 28.0, "ωB97M-V in C-PCM": 18.1}, "energy_without_thermal_terms_by_ωB97M-V_kJ_per_mol": -54.1, "centre": "B6", "centre's_charge": 1.1, "centre's_neighbours": [{"atoms": "B6–O5", "group": "OH(Si), which leaves", "length_ang": 2.24, "bond_order": 0.17, "charge": -0.86, "hydrogen_bonds_accepted": 0}, {"atoms": "B6–O7", "group": "OH", "length_ang": 1.353, "bond_order": 1.01, "charge": -0.74, "hydrogen_bonds_accepted": 1, "angle_from_the_leaving_atom": 100}, {"atoms": "B6–F8", "group": "F", "length_ang": 1.346, "bond_order": 0.83, "charge": -0.45, "hydrogen_bonds_accepted": 0, "angle_from_the_leaving_atom": 93}, {"atoms": "B6–F9", "group": "F", "length_ang": 1.346, "bond_order": 0.84, "charge": -0.45, "hydrogen_bonds_accepted": 0, "angle_from_the_leaving_atom": 94}]}, {"point": "the products' complex", "molecules": "SiH₄O₄ + BH₃O₂F₂ + Cl⁻ + H₃O⁺ + H₂O", "free_energy_at_25_C_kJ_per_mol": {"ωB97M-V": -5.9, "PBE0-D3(BJ)": -4.3, "r²SCAN-D4": -4.7, "LC-ωPBE-D3(BJ)": -2.9, "ωB97M-V in C-PCM": 2.6}, "energy_without_thermal_terms_by_ωB97M-V_kJ_per_mol": -83.3, "centre": "B6", "centre's_charge": 1.06, "centre's_neighbours": [{"atoms": "B6–O5", "group": "OH(Si), which leaves", "length_ang": 3.526, "bond_order": 0, "charge": -0.87, "hydrogen_bonds_accepted": 1}, {"atoms": "B6–O7", "group": "OH₂", "length_ang": 1.55, "bond_order": 0.59, "charge": -0.61, "hydrogen_bonds_accepted": 0}, {"atoms": "B6–F8", "group": "F", "length_ang": 1.395, "bond_order": 0.75, "charge": -0.5, "hydrogen_bonds_accepted": 0}, {"atoms": "B6–F9", "group": "F", "length_ang": 1.399, "bond_order": 0.75, "charge": -0.51, "hydrogen_bonds_accepted": 0}, {"atoms": "B6–O11", "group": "OH", "length_ang": 1.44, "bond_order": 0.8, "charge": -0.75, "hydrogen_bonds_accepted": 1}]}], "barrier": {"at_25_C_kJ_per_mol": {"ωB97M-V": 35.4, "PBE0-D3(BJ)": 34.8, "r²SCAN-D4": 32.2, "LC-ωPBE-D3(BJ)": 40.3, "ωB97M-V in C-PCM": 31.5}, "range_over_the_methods_kJ_per_mol": 8.8, "that_range_as_percent_of_ωB97M-V's_barrier": 25, "by_ωB97M-V_it_runs": "from intermediate 3, a side well that is reached more easily than that top, to held point 1", "its_parts_by_ωB97M-V_kJ_per_mol": {"energy_in_a_vacuum": 2.7, "the_continuum": 43.0, "zero_point_energy": -8.3, "thermal_enthalpy": 1.1, "minus_T_times_entropy": -3.1}, "the_same_rise_by_the_structures'_B3LYP-D4_kJ_per_mol": 36.3}, "rates": [{"celsius": 25, "barrier_by_ωB97M-V_kJ_per_mol": 35.4, "log10_of_the_rate_per_second_with_1_mol_per_L_of_etchant_with_its_parts_together": {"ωB97M-V": 6.6, "PBE0-D3(BJ)": 6.7, "r²SCAN-D4": 7.1, "LC-ωPBE-D3(BJ)": 5.7, "ωB97M-V in C-PCM": 7.3}}, {"celsius": 80, "barrier_by_ωB97M-V_kJ_per_mol": 39.8, "log10_of_the_rate_per_second_with_1_mol_per_L_of_etchant_with_its_parts_together": {"ωB97M-V": 7.0, "PBE0-D3(BJ)": 6.5, "r²SCAN-D4": 7.5, "LC-ωPBE-D3(BJ)": 6.0, "ωB97M-V in C-PCM": 6.6}}], "other_minima": [{"point": "intermediate 3", "what": "an adduct", "molecules": "BSiH₅O₅F₂ + Cl⁻ + H₃O⁺ + 2 H₂O", "free_energy_at_25_C_kJ_per_mol": {"ωB97M-V": -18.0, "PBE0-D3(BJ)": -12.3, "r²SCAN-D4": -15.2, "LC-ωPBE-D3(BJ)": -12.3, "ωB97M-V in C-PCM": -4.5}, "energy_without_thermal_terms_by_ωB97M-V_kJ_per_mol": -99.8, "centre": "B6", "centre's_charge": 1.04, "centre's_neighbours": [{"atoms": "B6–O5", "group": "O(Si), which leaves", "length_ang": 1.451, "bond_order": 0.77, "charge": -0.9, "hydrogen_bonds_accepted": 1}, {"atoms": "B6–O7", "group": "OH₂", "length_ang": 1.538, "bond_order": 0.61, "charge": -0.61, "hydrogen_bonds_accepted": 0, "angle_from_the_leaving_atom": 109}, {"atoms": "B6–F8", "group": "F", "length_ang": 1.396, "bond_order": 0.75, "charge": -0.5, "hydrogen_bonds_accepted": 0, "angle_from_the_leaving_atom": 111}, {"atoms": "B6–F9", "group": "F", "length_ang": 1.395, "bond_order": 0.76, "charge": -0.49, "hydrogen_bonds_accepted": 0, "angle_from_the_leaving_atom": 112}]}], "net_reaction": {"about": "That bond's reaction with the neutral reagent, between separate molecules in the continuum with no explicit water, each at 1 mol/L but for water, which is pure. Against eight measured equilibria, ωB97M-V's net reactions are 28 kJ/mol (109%) too favourable for the four in which HF replaces a borate's OH, and 6 (47%) off on average for the rest. Against the NBS tables (Wagman et al., J. Phys. Chem. Ref. Data 11, Suppl. 2, 1982), ωB97M-V in SMD hydrates a lone HF 14 kJ/mol (43%) too weakly, and a water 4 kJ/mol (16%) too strongly, which by itself makes the side with HF too high.", "smiles": "F + OB(F)O[Si](O)(O)O >> OB(F)F + O[Si](O)(O)O", "free_energy_at_25_C_kJ_per_mol": {"ωB97M-V": -17.8, "PBE0-D3(BJ)": -17.0, "r²SCAN-D4": -20.1, "LC-ωPBE-D3(BJ)": -16.6, "CCSD(T)": -16.7, "ωB97M-V in C-PCM": -11.1}, "energy_without_thermal_terms_by_ωB97M-V_kJ_per_mol": -8.6}, "other_saddles_or_held_points": {"about": "These are the structures' own B3LYP-D4 energies, with no thermal terms, above the reactants' complex. None is on the paths above.", "list": [{"between": ["intermediate 3", "intermediate 1"], "is_a_saddle": true, "energy_kJ_per_mol": -21.4, "changing_bonds_ang": ["O–H 1.24", "O–H 1.18"]}, {"between": ["intermediate 3", "intermediate 2"], "is_a_saddle": true, "energy_kJ_per_mol": -11.3, "changing_bonds_ang": ["O–H 1.18", "O–H 1.39", "O–H 1.24", "O–H 1.08"]}, {"between": ["the products' complex", "intermediate 1"], "is_a_saddle": true, "energy_kJ_per_mol": 22.8, "changing_bonds_ang": ["O–B 2.98"]}, {"between": ["the reactants' complex", "intermediate 3"], "is_a_saddle": true, "energy_kJ_per_mol": 24.1, "changing_bonds_ang": ["B–F 2.03", "O–H 1.54", "F–H 1.12", "O–H 1.23", "O–H 1.03"]}, {"between": ["the products' complex", "intermediate 3"], "is_a_saddle": false, "energy_kJ_per_mol": 25.1, "changing_bonds_ang": ["O–B 3.10"]}]}, "starts_in_the_search": 10854, "doubts": ["Some of these results are doubtful; see the notes after them."], "series": ["B–OSi(OH)₃, with OH or F on the centre, in which what changes is the number of F groups on the centre", "B(OH)F–OSi(OH)₃ with each etchant"], "structures_ang": {"the separate cluster": ["O 2.214 0.221 0.915", "B 1.408 1.236 0.529", "F 1.891 2.487 0.670", "O 0.155 1.106 0.010", "Si -0.837 -0.156 -0.343", "O -2.262 -0.012 0.423", "O 0.053 -1.451 0.114", "O -1.266 -0.151 -1.909", "H 1.799 -0.653 0.785", "H -2.289 -0.008 1.391", "H -0.277 -2.356 0.008", "H -0.589 -0.264 -2.593"], "the reactants' complex": ["O -1.554 -1.079 0.840", "Si -0.091 -1.362 1.553", "O 0.858 -2.348 0.696", "O -0.232 -2.097 2.998", "O 0.526 0.139 1.639", "B 0.714 1.255 2.390", "O 0.741 2.500 1.880", "F 0.899 1.124 3.726", "F 0.229 2.347 -0.704", "Cl 1.365 -1.683 -2.271", "O -1.341 -0.370 -3.108", "O -1.783 0.865 -0.945", "O 2.122 1.055 -1.339", "H -2.149 -1.824 0.659", "H 1.019 -2.160 -0.262", "H -0.768 -1.693 3.696", "H 0.551 2.516 0.908", "H -1.735 0.161 -0.229", "H -0.508 -0.867 -2.914", "H 1.238 1.647 -1.052", "H -2.011 -1.049 -3.294", "H -0.983 1.487 -0.823", "H -1.643 0.364 -1.848", "H 1.848 0.127 -1.641", "H 2.688 0.943 -0.553"], "saddle 1": ["O 2.158 2.655 1.193", "Si 1.292 1.286 1.049", "O 0.249 1.195 2.292", "O 2.341 0.008 1.012", "O 0.574 1.123 -0.386", "B -0.267 1.622 -1.342", "O -0.439 0.836 -2.465", "F -0.436 2.972 -1.445", "F -2.026 1.343 -0.427", "Cl -0.958 -1.684 2.597", "O -2.396 -0.951 -0.041", "O -0.387 -1.792 -1.694", "O 1.028 -2.196 0.392", "H -0.326 -0.902 -2.122", "H -0.216 0.336 2.442", "H 2.953 -0.121 1.754", "H -1.014 1.217 -3.145", "H -2.029 -1.187 0.851", "H 1.763 3.441 1.600", "H 1.648 -1.416 0.547", "H -2.206 0.265 -0.230", "H -1.803 -1.412 -0.685", "H -0.368 -2.455 -2.403", "H 0.510 -2.036 -0.491", "H 0.353 -2.147 1.147"], "intermediate 1": ["O 1.229 1.288 1.041", "Si -0.237 1.924 0.619", "O -0.513 3.374 1.313", "O -0.146 2.204 -0.997", "O -1.312 0.838 1.075", "B -2.013 -0.358 0.688", "O -1.073 -1.518 0.671", "F -3.050 -0.625 1.615", "F -2.589 -0.216 -0.603", "Cl 2.969 -2.652 -0.169", "O 0.697 0.254 -2.732", "O 1.222 -1.211 1.769", "O 0.369 -1.900 -1.477", "H 2.052 1.768 0.859", "H -0.785 3.415 2.242", "H -0.816 2.763 -1.420", "H -1.535 -2.356 0.833", "H 1.863 -1.724 1.165", "H 0.145 0.287 -3.529", "H 0.386 0.997 -2.160", "H 0.493 -1.001 -2.003", "H 0.272 -1.420 1.431", "H 1.345 -0.230 1.549", "H 1.268 -2.169 -1.099", "H -0.241 -1.732 -0.682"], "saddle 2": ["O 1.578 -1.146 1.778", "Si 1.657 -0.873 0.194", "O 2.186 0.656 -0.063", "O 2.613 -2.028 -0.422", "O 0.103 -0.987 -0.441", "B -0.220 -0.896 -1.918", "O -0.872 0.369 -2.154", "F -1.020 -1.989 -2.271", "F 1.024 -0.982 -2.596", "Cl -0.401 0.470 3.477", "O 0.228 2.425 1.082", "O -1.797 -0.789 1.059", "O -1.774 1.786 -0.282", "H 1.003 -0.605 2.378", "H 2.406 0.951 -0.961", "H 2.649 -2.136 -1.385", "H -1.350 0.408 -2.996", "H -1.459 -0.427 1.927", "H 0.995 1.976 0.666", "H 0.085 1.936 1.928", "H -0.928 2.083 0.286", "H -0.807 -0.927 0.266", "H -2.218 -1.644 1.253", "H -1.418 1.220 -1.081", "H -2.263 1.148 0.276"], "intermediate 2": ["O -1.528 2.344 0.144", "Si 0.052 1.985 0.161", "O 0.776 3.208 0.938", "O 0.728 1.749 -1.293", "O 0.178 0.555 1.055", "B 1.456 -0.107 1.573", "O 1.461 -1.508 1.213", "F 1.493 0.065 2.961", "F 2.520 0.554 0.952", "Cl -3.228 0.088 -1.163", "O -0.436 -0.484 -2.356", "O 0.859 -2.272 -1.079", "O -1.854 -0.759 1.460", "H -2.152 1.720 -0.304", "H 1.743 3.267 0.953", "H 0.404 0.972 -1.810", "H 1.015 -2.072 1.864", "H 1.683 -2.446 -1.568", "H -0.466 -0.628 -3.316", "H -1.379 -0.383 -2.060", "H -0.728 -0.036 1.257", "H 1.114 -1.919 -0.110", "H 0.327 -1.556 -1.600", "H -1.628 -1.704 1.483", "H -2.408 -0.632 0.644"], "held point 1": ["O -1.144 -1.249 -1.313", "Si -1.145 -1.508 0.325", "O -0.034 -2.596 0.787", "O -2.553 -2.160 0.822", "O -0.811 -0.042 0.963", "B 0.933 0.614 2.207", "O 1.868 0.759 1.240", "F 0.297 1.715 2.648", "F 0.882 -0.470 3.002", "Cl 2.835 -1.808 -0.167", "O 1.166 -0.269 -2.215", "O -1.498 2.190 -0.364", "O 1.127 1.951 -1.153", "H -1.518 -1.933 -1.892", "H 0.904 -2.432 0.526", "H -3.380 -1.672 0.692", "H 2.268 -0.085 0.904", "H -2.219 2.120 -1.011", "H 1.152 0.744 -1.788", "H 1.802 -0.797 -1.644", "H -1.125 0.773 0.487", "H -1.725 2.949 0.197", "H 0.261 -0.651 -2.011", "H 0.176 2.149 -0.976", "H 1.481 1.707 -0.267"], "the products' complex": ["O -2.025 2.101 -2.761", "Si -1.577 1.272 -1.431", "O -2.558 1.707 -0.217", "O -1.522 -0.355 -1.648", "O 0.019 1.596 -1.178", "B 1.687 -1.488 -0.806", "O 1.944 -0.015 -0.401", "F 2.673 -2.228 -0.153", "F 1.840 -1.518 -2.196", "Cl -2.597 0.025 2.322", "O 0.379 -1.921 -0.386", "O 1.987 0.222 2.247", "O -0.049 -1.454 2.044", "H -2.953 2.355 -2.878", "H -2.565 1.168 0.620", "H -2.350 -0.842 -1.775", "H 2.019 0.113 0.592", "H 1.809 1.112 2.596", "H 0.092 -1.688 1.025", "H 0.692 -0.813 2.263", "H -0.336 -1.453 -0.876", "H 2.787 -0.087 2.703", "H 0.305 2.521 -1.120", "H 1.227 0.616 -0.720", "H -0.929 -0.945 2.134"], "intermediate 3": ["O -1.703 2.250 0.380", "Si -0.069 2.214 0.366", "O 0.482 3.367 1.375", "O 0.545 2.454 -1.128", "O 0.392 0.751 0.955", "B 1.645 0.026 0.854", "O 1.534 -1.038 -0.252", "F 1.909 -0.679 2.029", "F 2.713 0.852 0.505", "Cl -2.792 -0.164 -1.383", "O 0.217 -0.066 -2.262", "O 0.036 -3.062 0.634", "O -1.518 -1.037 1.151", "H -2.171 1.620 -0.213", "H 0.270 4.296 1.204", "H 0.495 1.683 -1.737", "H 1.050 -1.861 0.051", "H 0.372 -3.577 1.387", "H 0.417 -0.360 -3.165", "H -0.754 -0.201 -2.131", "H -0.808 -0.311 1.200", "H 1.054 -0.709 -1.089", "H -0.276 -3.712 -0.019", "H -1.005 -1.900 0.994", "H -2.035 -0.836 0.296"]}, "notes_on_the_results": {"doubts": ["The highest point of the climb is held point 1, and no saddle, so the barrier is only a rough one."]}, "run_times": ["search by a learned potential (OrbMol-v2) plus a model of solvation (25 atoms): 728 s on 32 vCPUs (Intel Xeon).", "convergence of saddles, with the descents to their ends, by B3LYP-D4 in C-PCM water, in PySCF, 8 runs (25 atoms): 395 to 1,201 s each on 8 vCPUs (AMD EPYC, Intel Xeon).", "relaxation of the lowest candidates by B3LYP-D4 in C-PCM water, in PySCF, 7 runs (25 atoms): 77 to 520 s each on 8 vCPUs (AMD EPYC, Intel Xeon).", "vibrations by B3LYP-D4 in C-PCM water, in PySCF, 9 runs (25 atoms): 728 to 1,119 s each on 16 vCPUs (AMD EPYC, Intel Xeon).", "def2-TZVPD single points in PySCF, in four functionals in SMD water, and in ωB97M-V also in C-PCM and a vacuum, 18 runs (2 to 25 atoms): 11 to 1,319 s each on 4 vCPUs (AMD EPYC, Intel Xeon).", "search by a learned potential (OrbMol-v2) plus a model of solvation, 6 runs (12 to 25 atoms): 67 to 1,445 s each on 16 vCPUs (AMD EPYC, Intel Xeon).", "relaxed scan of a bond by B3LYP-D4 in C-PCM water, in PySCF (25 atoms): 512 s on 8 vCPUs (Intel Xeon).", "relaxation of the lowest candidates by B3LYP-D4 in C-PCM water, in PySCF, 10 runs (2 to 13 atoms): 12 to 258 s each on 4 vCPUs (AMD EPYC).", "vibrations by B3LYP-D4 in C-PCM water, in PySCF, 6 runs (2 to 13 atoms): 7 to 260 s each on 4 vCPUs (AMD EPYC).", "search by a learned potential (OrbMol-v2) plus a model of solvation, 3 runs (2 to 9 atoms): 11 to 208 s each on 4 vCPUs (AMD EPYC)."]}